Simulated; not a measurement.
{"material": "amorphous SiO₂/largely crystalline HfO₂ with an oxide layer of 50% Dy and 50% Sm", "family": "dipole layers between amorphous silica and largely crystalline hafnia", "design": {"dopant": "Dy", "codopant": "Sm", "share": 50}, "added_cations_1e14_per_cm2": {"Dy": 3.63, "Sm": 3.63}, "method": "Learned potentials made this structure. NEP89 quenched the two films, and PET-MAD relaxed them, and then, with every mass set to 25 u, melted the middle of the stack at 5000 K, held it at 3200 K for 4.5 ps, cooled it to 1400 K in 9 ps and then to 100 K, and relaxed it. r²SCAN in our DFT code at 500 eV (PAW, Γ point, dipole correction) then relaxed it for up to 12 steps, towards 0.12 eV/Å. Atoms tagged 0 stayed where the potentials put them, and those tagged 2 moved as one body. The undoped stacks' and crystalline oxides' values were calculated beforehand in our DFT code, with the same PAW files. A threshold shift is the vacuum step of a blank, which is the same stack with a layer of HfO₂, less this stack's. The learned potential is poor for open 4f shells, so it melted Y in place of Dy, and only the DFT relaxation tells the two apart. There Dy is trivalent, with its 4f electrons held in the core, so their levels are left out of the gap. The learned potential is poor for open 4f shells, so it melted Y in place of Sm, and only the DFT relaxation tells the two apart. There Sm is trivalent, with its 4f electrons held in the core, so their levels are left out of the gap.", "check_against_measurements": "This method missed its check: for six elements, differences between mean shifts were 0.32 V off, where 0.25 was allowed and predicting no change gives 0.44. That supports a large change's direction, and not its size. The other quantities are unchecked. Measured with Dy alone, in other stacks: about −0.25 V from a 1 nm cap, of which an unknown share reached the interface (Van Elshocht et al., Journal of Vacuum Science and Technology B 27, 209, 2009). No measured shift was compared for Sm.", "limits": "There is no silicon channel, gate metal or fixed charge, and the layer was put at the interface by hand. The potentials have no explicit long-range electrostatics. PET-MAD's energies favour large dipoles more than r²SCAN's do, so it probably exaggerates differences between layers. The slab's free faces can set its gap. The melt's height is fixed by an assumed volume for each oxide, which the added thickness mostly repeats.", "note": "This is one small glass. Its step scatters from glass to glass by 0.6 to 1.2 V, depending on the layer, so only the mean of many is a prediction. A state's shares are as our DFT code divides it among the atoms, and another division would give other shares.", "caution": "Some of these results are doubtful; see the notes after them.", "zero_of_the_shifts": "The blank only adds HfO₂ to HfO₂, which should shift nothing, yet its vacuum step lies 0.26 ± 0.05 V from that of the stack with no layer, for an unknown cause. So the zero of these shifts is unsure by about that much, and those from the blank were mostly more negative than the measured ones.", "threshold_shift_of_all_cells_V": {"mean": -0.524, "standard_error": 0.077, "cells": 128, "mean_from_the_stack_with_no_layer": -0.259}, "r2SCAN": {"vacuum_step_hafnia_less_silica_eV": -0.592, "slab_gap_eV": 4.033, "highest_filled_state_shares": {"Si": 0.0, "O": 0.95, "Hf": 0.03, "Sm": 0.0, "Dy": 0.01}, "lowest_empty_state_shares": {"Si": 0.0, "O": 0.47, "Hf": 0.52, "Sm": 0.0, "Dy": 0.0}, "threshold_shift_V": -0.948, "largest_force_left_eV_per_angstrom": 0.269, "dopants": {"Dy": {"effective_coordination_number": 4.92, "oxygen_bond_angstrom": 2.259, "share_of_its_oxygens_on_Si": 0.58, "share_of_its_oxygens_on_Hf": 0.42}, "Sm": {"effective_coordination_number": 5.24, "oxygen_bond_angstrom": 2.333, "share_of_its_oxygens_on_Si": 0.6, "share_of_its_oxygens_on_Hf": 0.6}}, "Si_O_Si_bridges": 39, "oxygens_on_one_Si": 18, "O_O_bonds": 0}, "structure_from_the_learned_potentials": {"cell_angstrom": [10.5, 10.5, 30.0], "elements": "Si O Si O O O O Si Si Si O Si Si O O O O O Si O O O Si Si O O Si O O Si Si O Si O O O O O Si O O Si O O O O O Si Si O O O O Si Si O O O O O O Si Si O O O O Si O Si O O O Hf Hf O Hf Hf O Hf Hf O O O O O O O O O Hf Hf Hf O O O O O O O Hf Hf Hf Hf O O O O Hf O O O Hf O O Hf O O O O O Hf O O O O O Hf O O O O Hf O Hf Hf Hf Hf O O O O O Hf O O O O Sm O Sm Dy O Dy O Dy Sm O O Sm Dy O O O", "tags": "11111001000011011001110101010110000100111000010100101100000111001011101122211121121121111122211112121112121211111212221211212212111211111211122111111111111111111111", "positions_angstrom": [[6.368, 7.029, 9.904], [7.936, 8.945, 12.583], [1.289, 3.515, 10.923], [3.248, 8.012, 12.661], [7.542, 0.336, 10.49], [4.228, 0.771, 6.356], [3.615, 0.023, 8.711], [10.491, 6.233, 10.521], [8.544, 1.323, 6.472], [1.654, 8.799, 6.977], [7.317, 7.693, 6.454], [6.32, 3.353, 6.508], [8.724, 6.123, 17.071], [7.41, 3.784, 10.244], [10.498, 6.438, 8.898], [8.258, 7.602, 17.622], [0.921, 7.355, 11.321], [3.289, 8.769, 6.807], [4.272, 9.977, 7.326], [5.532, 10.083, 12.045], [10.458, 0.592, 12.66], [6.781, 8.49, 10.297], [1.027, 1.058, 6.188], [5.993, 3.216, 9.558], [3.034, 5.487, 8.373], [5.331, 2.1, 10.449], [7.544, 6.204, 7.096], [5.402, 4.73, 13.982], [8.376, 9.32, 8.337], [2.335, 6.825, 12.076], [7.762, 4.965, 11.305], [3.107, 3.1, 7.483], [0.102, 6.146, 7.318], [7.594, 2.522, 5.924], [7.888, 10.376, 6.057], [7.944, 4.604, 12.858], [9.104, 5.886, 6.789], [1.35, 9.315, 8.518], [0.255, 0.918, 11.091], [9.967, 0.037, 10.032], [0.621, 4.932, 11.254], [2.081, 4.222, 8.018], [1.308, 1.248, 7.793], [0.946, 4.78, 7.01], [2.177, 1.953, 5.41], [0.02, 2.484, 11.018], [8.712, 1.345, 8.117], [6.94, 9.618, 11.473], [7.343, 9.203, 7.057], [6.665, 4.953, 6.516], [6.526, 6.104, 11.282], [1.139, 9.95, 5.93], [2.091, 5.857, 13.377], [3.984, 5.725, 9.634], [8.544, 0.18, 9.241], [5.803, 9.532, 7.448], [6.145, 2.661, 7.987], [0.892, 7.412, 6.668], [7.179, 6.339, 8.675], [8.935, 6.036, 10.873], [1.501, 3.56, 9.332], [10.132, 1.738, 13.938], [2.012, 0.276, 8.905], [4.918, 3.121, 5.672], [3.16, 5.882, 11.015], [10.025, 1.533, 5.828], [1.832, 0.617, 10.513], [3.986, 1.077, 15.157], [5.009, 4.501, 9.609], [3.613, 2.255, 6.182], [4.817, 7.092, 9.445], [5.231, 1.986, 15.7], [1.985, 9.679, 22.742], [8.991, 8.008, 23.872], [0.252, 5.571, 22.263], [0.24, 3.672, 21.145], [9.004, 2.644, 21.652], [8.666, 0.909, 16.329], [9.0, 4.582, 22.769], [3.623, 8.096, 14.683], [5.387, 7.981, 20.155], [7.242, 6.763, 24.0], [8.269, 9.628, 15.484], [7.185, 1.138, 21.529], [5.489, 1.616, 23.446], [3.85, 1.592, 13.627], [8.974, 5.484, 18.589], [3.502, 6.856, 16.172], [10.345, 6.044, 16.644], [5.362, 9.941, 19.264], [3.732, 0.28, 23.279], [7.233, 0.28, 23.29], [5.488, 8.016, 23.865], [7.502, 8.923, 20.098], [3.752, 3.655, 21.239], [7.164, 0.268, 17.587], [10.496, 8.935, 20.056], [3.744, 9.202, 24.582], [0.437, 3.4, 17.597], [8.992, 1.612, 23.462], [0.245, 0.436, 19.526], [3.866, 6.041, 17.97], [3.591, 0.398, 19.527], [3.752, 5.574, 22.262], [7.127, 6.374, 20.381], [1.99, 1.616, 23.444], [8.964, 1.459, 19.749], [1.98, 7.109, 22.065], [5.719, 2.613, 17.659], [3.812, 1.142, 21.423], [2.026, 9.848, 18.682], [3.88, 6.382, 20.198], [1.992, 2.68, 21.632], [5.502, 4.588, 22.759], [2.528, 4.524, 18.551], [0.231, 0.278, 23.289], [5.482, 7.108, 22.06], [3.741, 6.761, 24.003], [0.322, 3.16, 13.867], [0.237, 9.198, 24.59], [5.357, 7.434, 18.223], [7.187, 0.383, 19.617], [7.231, 9.201, 24.59], [3.863, 1.722, 17.989], [2.001, 4.586, 22.76], [0.242, 6.757, 24.009], [1.889, 6.966, 18.376], [7.256, 5.572, 22.262], [7.293, 3.663, 21.264], [7.565, 2.668, 16.744], [5.88, 2.064, 19.611], [5.49, 9.681, 22.73], [2.31, 3.038, 17.193], [0.242, 6.274, 20.28], [0.595, 5.257, 18.436], [8.778, 7.34, 19.891], [5.528, 2.722, 21.668], [1.988, 8.011, 23.87], [1.86, 1.72, 19.73], [9.418, 6.936, 14.012], [0.228, 1.128, 21.514], [8.994, 7.105, 22.064], [8.985, 9.675, 22.744], [1.84, 7.956, 20.084], [5.73, 7.878, 14.822], [2.524, 1.42, 15.837], [2.58, 3.08, 11.755], [4.083, 9.962, 15.491], [7.039, 3.596, 14.758], [0.001, 0.651, 15.112], [3.442, 3.986, 13.718], [9.771, 9.027, 13.942], [10.168, 0.319, 17.598], [6.539, 8.754, 16.706], [7.85, 5.521, 15.838], [4.028, 0.986, 11.551], [1.504, 10.074, 16.459], [3.541, 8.945, 20.529], [2.354, 4.201, 15.613], [0.351, 5.287, 14.593], [7.201, 6.75, 13.675], [5.015, 4.406, 17.53], [1.544, 8.667, 14.887], [8.544, 1.886, 14.331]]}, "structure_after_r2SCAN": {"cell_angstrom": [10.5, 10.5, 30.0], "elements": "Si O Si O O O O Si Si Si O Si Si O O O O O Si O O O Si Si O O Si O O Si Si O Si O O O O O Si O O Si O O O O O Si Si O O O O Si Si O O O O O O Si Si O O O O Si O Si O O O Hf Hf O Hf Hf O Hf Hf O O O O O O O O O Hf Hf Hf O O O O O O O Hf Hf Hf Hf O O O O Hf O O O Hf O O Hf O O O O O Hf O O O O O Hf O O O O Hf O Hf Hf Hf Hf O O O O O Hf O O O O Sm O Sm Dy O Dy O Dy Sm O O Sm Dy O O O", "tags": "11111001000011011001110101010110000100111000010100101100000111001011101122211121121121111122211112121112121211111212221211212212111211111211122111111111111111111111", "positions_angstrom": [[6.347, 7.043, 9.876], [7.879, 9.006, 12.498], [1.174, 3.518, 10.891], [3.145, 8.193, 12.423], [7.506, 0.371, 10.445], [4.228, 0.771, 6.356], [3.615, 0.023, 8.711], [10.428, 6.237, 10.508], [8.544, 1.323, 6.472], [1.654, 8.799, 6.977], [7.317, 7.693, 6.454], [6.32, 3.353, 6.508], [8.36, 5.999, 16.927], [7.404, 3.831, 10.185], [10.498, 6.438, 8.898], [7.941, 7.474, 17.512], [0.837, 7.367, 11.278], [3.289, 8.769, 6.807], [4.272, 9.977, 7.326], [5.468, 10.022, 11.933], [10.404, 0.602, 12.638], [6.777, 8.508, 10.211], [1.027, 1.058, 6.188], [5.992, 3.234, 9.547], [3.034, 5.487, 8.373], [5.361, 2.107, 10.435], [7.544, 6.204, 7.096], [5.199, 4.777, 13.842], [8.376, 9.32, 8.337], [2.29, 6.922, 11.972], [7.72, 4.992, 11.277], [3.107, 3.1, 7.483], [0.102, 6.146, 7.318], [7.594, 2.522, 5.924], [7.888, 10.376, 6.057], [7.877, 4.589, 12.815], [9.104, 5.886, 6.789], [1.35, 9.315, 8.518], [0.212, 0.91, 11.076], [9.946, -0.016, 10.039], [0.517, 4.931, 11.297], [2.081, 4.222, 8.018], [1.308, 1.248, 7.793], [0.946, 4.78, 7.01], [2.177, 1.953, 5.41], [-0.077, 2.464, 10.924], [8.712, 1.345, 8.117], [6.899, 9.632, 11.391], [7.343, 9.203, 7.057], [6.665, 4.953, 6.516], [6.476, 6.126, 11.259], [1.139, 9.95, 5.93], [2.118, 6.078, 13.384], [3.969, 5.729, 9.636], [8.544, 0.18, 9.241], [5.803, 9.532, 7.448], [6.145, 2.661, 7.987], [0.892, 7.412, 6.668], [7.179, 6.339, 8.675], [8.873, 6.071, 10.841], [1.428, 3.603, 9.31], [10.013, 1.723, 13.904], [2.012, 0.276, 8.905], [4.918, 3.121, 5.672], [3.089, 5.902, 10.976], [10.025, 1.533, 5.828], [1.789, 0.624, 10.489], [3.81, 1.02, 14.858], [4.986, 4.501, 9.615], [3.613, 2.255, 6.182], [4.795, 7.096, 9.426], [5.114, 1.78, 15.473], [1.589, 9.357, 22.54], [8.595, 7.685, 23.67], [-0.144, 5.249, 22.062], [-0.164, 3.353, 20.927], [8.605, 2.324, 21.449], [8.422, 0.822, 16.266], [8.604, 4.259, 22.568], [3.331, 8.006, 14.502], [5.038, 7.574, 19.912], [6.846, 6.44, 23.798], [7.979, 9.58, 15.439], [6.77, 0.842, 21.337], [5.093, 1.293, 23.245], [3.884, 1.552, 13.345], [8.572, 5.27, 18.399], [3.229, 6.935, 16.103], [9.953, 5.822, 16.492], [5.028, 9.469, 18.816], [3.336, -0.042, 23.077], [6.837, -0.043, 23.089], [5.092, 7.694, 23.664], [7.118, 8.626, 19.949], [3.359, 3.34, 21.056], [6.783, 0.22, 17.442], [10.125, 8.6, 19.896], [3.348, 8.88, 24.38], [0.199, 3.101, 17.364], [8.596, 1.289, 23.26], [-0.082, 0.085, 19.369], [3.412, 5.731, 17.714], [3.319, 0.049, 19.354], [3.356, 5.252, 22.06], [6.759, 6.073, 20.198], [1.594, 1.293, 23.242], [8.568, 1.094, 19.58], [1.584, 6.786, 21.864], [5.404, 2.186, 17.474], [3.43, 0.82, 21.245], [1.681, 9.5, 18.59], [3.463, 6.103, 19.97], [1.598, 2.361, 21.422], [5.106, 4.266, 22.557], [2.11, 4.254, 18.603], [-0.165, -0.045, 23.088], [5.086, 6.786, 21.858], [3.345, 6.438, 23.801], [0.23, 3.136, 13.81], [-0.159, 8.875, 24.389], [5.066, 6.924, 18.023], [6.796, 0.048, 19.473], [6.835, 8.878, 24.389], [3.457, 1.154, 17.6], [1.605, 4.263, 22.559], [-0.154, 6.434, 23.807], [1.504, 6.638, 18.16], [6.86, 5.25, 22.06], [6.883, 3.334, 21.028], [7.266, 2.586, 16.718], [5.292, 1.586, 19.45], [5.094, 9.358, 22.528], [2.15, 2.895, 17.13], [-0.136, 5.958, 20.092], [0.206, 4.932, 18.252], [8.437, 7.062, 19.734], [5.114, 2.399, 21.499], [1.592, 7.689, 23.669], [1.56, 1.386, 19.525], [9.1, 6.961, 13.981], [-0.143, 0.838, 21.319], [8.598, 6.782, 21.862], [8.589, 9.353, 22.543], [1.521, 7.633, 19.874], [5.436, 7.87, 14.735], [2.377, 1.652, 15.357], [2.451, 3.09, 11.717], [3.706, 9.932, 15.218], [6.803, 3.475, 14.636], [-0.186, 0.638, 15.091], [3.203, 3.904, 13.78], [9.514, 9.041, 13.942], [9.885, 0.096, 17.469], [6.15, 8.598, 16.702], [7.421, 5.499, 15.705], [4.01, 0.892, 11.358], [1.463, 10.128, 16.321], [3.246, 8.645, 20.345], [2.157, 4.408, 15.804], [0.124, 5.373, 14.397], [6.896, 6.67, 13.67], [4.367, 3.857, 17.356], [1.282, 8.632, 14.737], [8.412, 1.827, 14.245]]}, "notes_on_the_results": {"known_limit": "Where our DFT code holds a lanthanide's 4f shell in the core, it uses pslibrary's PAW files with an added f projector. That projector was set by agreement with VASP, so a repeat in VASP isn't wholly independent. "}, "run_times": ["melt and quench of 2 cells with the learned potential PET-MAD, 64 runs (164 atoms): 3,714 to 6,602 s each on 4 vCPUs (AMD EPYC).", "r²SCAN relaxation in our DFT code, 128 runs (164 atoms): 125 to 1,239 s each on 16 vCPUs (AMD EPYC, Intel Xeon).", "HSE06 single point in our DFT code, 4 runs (164 atoms): 522 to 854 s each on 16 vCPUs (AMD EPYC, Intel Xeon)."]}